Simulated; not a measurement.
{"formula": "Ag3Ga3SiSe8", "space_group": "P-4", "property": "relaxed structure and formation energy", "method": {"name": "r²SCAN+rVV10", "program": "dft", "known_error": "On compounds with a large volume per atom in our tests, it missed measured formation enthalpies by 0.06 eV per atom and volumes by 1.7% on average. Its competing phases and elements may have used any of our builds. Put on one zero, their energies agreed within 0.13 meV per atom in nine of ten, but about one magnetic run in fifty ended in another state."}, "notes": ["A learned potential took the relaxation's first steps, and DFT finished it. No distortion of lower symmetry was looked for, except any that an order of spins or orbitals brings, so the crystal may be unstable against one.", "The hull is built from a list of measured and predicted phases of these elements, in the same method. Most of those were relaxed by a learned potential and then loosely by DFT, which in a few left the potential's cell as it was.", "In our tests the cohesive energies of 22 transition metals missed by 0.4 eV per atom on average, and a compound carries its elements' errors in proportion.", "A label such as Ag1 counts that element's sites, in the structure's order.", "Our list of phases has no other structure of this formula, so none was compared.", "r²SCAN+rVV10 puts Cu's and Ag's filled d levels too high, so such a compound's gap is typically 0.6 to 1.1 eV too narrow, and can close."], "structure": {"cell": {"a": 5.967, "c": 10.415}, "sites": [["Ag", "1a", 0, 0, 0], ["Ag", "2g", 0, 0.5, 0.2648], ["Ga", "1c", 0.5, 0.5, 0], ["Ga", "2g", 0, 0.5, 0.7375], ["Si", "1b", 0, 0, 0.5], ["Se", "4h", 0.2226, 0.2548, 0.6032], ["Se", "4h", 0.2504, 0.7192, 0.8683]], "relaxed_in": "r²SCAN+rVV10", "before_relaxation": {"source": "a guess, made by putting other elements into another crystal's structure, and relaxing or resizing it with learned potentials", "space_group": "P-4", "cell": {"a": 6.004, "c": 10.489}, "sites": [["Ag", "1a", 0, 0, 0], ["Ag", "2g", 0, 0.5, 0.2619], ["Ga", "1c", 0.5, 0.5, 0], ["Ga", "2g", 0, 0.5, 0.7365], ["Si", "1b", 0, 0, 0.5], ["Se", "4h", 0.2217, 0.2523, 0.6038], ["Se", "4h", 0.2496, 0.7178, 0.8683]]}}, "values": {"formation_energy_eV_per_atom": -0.513, "energy_above_hull_meV_per_atom": 3, "cohesive_energy_eV_per_atom": 3.52, "band_gap_eV": 1.5, "gap_is_direct": true, "least_direct_gap_eV": 1.5, "density_g_per_cm3": 5.34, "volume_Å3_per_atom": 24.72, "magnetic_order": "none", "dimensions_of_bonding": 3, "is_polar": false, "nearest_neighbours_Å": {"Si–Se": 2.29, "Ga–Se": 2.41, "Ag–Se": 2.63}, "neighbours": {"Ag1 and Ag2": "4 Se at 2.63 to 2.64 Å [AgSe₄ tetrahedron, angles 105 to 117°]", "Ga1 and Ga2": "4 Se at 2.41 to 2.42 Å [GaSe₄ tetrahedron]", "Si": "4 Se at 2.29 Å [SiSe₄ tetrahedron, angles 103 to 124°]", "Se1": "1 Si at 2.29 Å, 1 Ga at 2.42 Å and 1 Ag at 2.63 Å", "Se2": "2 Ga at 2.41 Å and 2 Ag at 2.63 and 2.64 Å"}, "shortest_distances_of_other_pairs_Å": {"Ag–Si": 3.86, "Ga–Si": 3.88}, "lowest_mixture_of_other_formulas": [{"formula": "AgGaSe2", "space_group": "I-42d", "share_of_atoms": 0.533, "formation_energy_eV_per_atom": -0.515, "structure_is_from": "the Materials Project"}, {"formula": "AgGaSiSe4", "space_group": "I-4", "share_of_atoms": 0.467, "formation_energy_eV_per_atom": -0.518, "structure_is_from": "our own calculations"}], "energy_above_that_mixture_meV_per_atom": 3}, "notes_on_the_results": {"notes": ["Through its 4 Se, Ag1 shares corners with 4 Ag (Ag–Se–Ag 101°) and 8 Ga. Through its 4 Se, Ag2 shares corners with 2 Ag (Ag–Se–Ag 101°), 6 Ga and 2 Si. Through its 4 Se, Ga1 shares corners with 8 Ag and 4 Ga (Ga–Se–Ga 114°). Through its 4 Se, Ga2 shares corners with 6 Ag, 2 Ga (Ga–Se–Ga 114°) and 2 Si. Through its 4 Se, Si shares corners with 4 Ag and 4 Ga.", "The formation energy is relative to fcc Ag, α-Ga, diamond Si and trigonal Se.", "The relaxed crystal is itself among the listed phases, one built by analogy with a form of Cu₃Ga₃SiSe₈.", "No moments survive from a start with parallel spins.", "The band gap is direct, at Γ. The valence bands are as high at a point near k = (0.1, 0.23, 0.5), to within 0.01 eV. Here k is in the reciprocal axes of the conventional cell."]}, "run_times": {"relaxation_and_ground_state": ["The learned potential PET-MAD, first guess at the structure, which DFT may not use (15 atoms): 12 s on 4 vCPUs (Intel Xeon).", "r²SCAN+rVV10 single point, 2 runs (15 atoms): 29 s (36 k-points, spin-polarised) and 36 s (100 k-points) on 4 vCPUs (AMD EPYC).", "r²SCAN+rVV10 relaxation (15 atoms, 36 k-points, 5 steps): 15 s on 16 vCPUs (AMD EPYC).", "r²SCAN+rVV10 single point with band energies (15 atoms, 36 k-points, bands at 49 k-points): 18 s on 16 vCPUs (AMD EPYC).", "r²SCAN+rVV10 single point with band energies, 2 runs (15 atoms, 36 k-points): 23 s (bands at 10 k-points) and 25 s (bands at 13 k-points) on 4 vCPUs (AMD EPYC).", "Together these used 17 vCPU-minutes."]}}